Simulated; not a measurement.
{"formula": "Co2CrGa", "space_group": "P4/mmm", "property": "magnetocrystalline anisotropy and orbital moments", "method": {"name": "r²SCAN with spin–orbit coupling, in the projected form, by second variation, summed by tetrahedra", "program": "dft", "known_error": "On 20 ferromagnetic metals in our tests, given their measured structures and orders, it had the measured easy direction for 16 and the anisotropy constant within a factor of two for 10, but another order can reverse its sign. r²SCAN has no unique form for spins that can tilt. On 60 random magnets with small cells, in the DFT code but with smearing, older PAW data and coarser k-meshes, the spin–orbit part in its multicollinear form, which we trust less, differed from the projected form's by a median of 21%, and had the other sign for 6. In the projected form, second variation came within 10% of self-consistent runs for 56 of the 58 of those that had both."}, "notes": ["These values belong to the calculated collinear order, which may well not be the real one, and another order would have others.", "The anisotropy is for 0 K, and includes the dipolar energy. We haven't tested the orbital moments against measurements.", "The remaining notes are on the crystal's structure and ground state.", "r²SCAN puts the magnetic metals Cr, Fe and Co too low in energy beside many of their compounds, so one that has been made can seem unstable, most of all where that element is among its competing phases.", "r²SCAN can give a metal moments that are too large, or that the real one lacks, and can choose the wrong order."], "caution": "Some of these results are doubtful; see the notes after them.", "values": {"anisotropy_constant_MJ_per_m3": -0.024, "anisotropy_energy_meV_per_magnetic_atom": -0.0023, "easy_plane_at_right_angles_to": "c", "direction_is_clear_of_the_k_point_error": false, "spin_magnetisation_T": 0.86, "orbital_moments_μB": {"spins along c": {"Co": 0.03, "Cr": 0.001}, "spins along a": {"Co": 0.028, "Cr": -0.003}}}, "measured": ["Measured on Co2CrGa (L2_1 Heusler, Fm-3m): saturation moment per atom 0.752 μB.", "Measured on Co2CrGa (Fm-3m): saturation moment per atom 0.7525 μB.", "Measured on Co2CrGa (Fm-3m): saturation moment per atom 0.752 μB (spontaneous moment from magnetization)."], "structure": {"cell": {"a": 2.858, "c": 5.632}, "sites": [["Co", "2g", 0, 0, 0.2424], ["Cr", "1c", 0.5, 0.5, 0], ["Ga", "1d", 0.5, 0.5, 0.5]], "relaxed_in": "r²SCAN", "starting_structure": "a calculated one from the Alexandria database"}, "ground_state": {"method": "r²SCAN", "program": "dft", "energy_above_hull_meV_per_atom": 69, "magnetic_order": "ferromagnetic"}, "notes_on_the_results": {"notes": ["Spin–orbit coupling is added to the collinear state by second variation. In r²SCAN the spin moments within atomic spheres are Co 1.01, Cr 1.59, Ga −0.05 μB. The magnetic atoms are taken to be those of Co and Cr.", "The spins come out lying in the plane at right angles to c. Along c they cost 0.0023 meV per magnetic atom more, so K = −0.0237 MJ/m³, to within about 0.0300 from the k-points and how they are summed. K is too near its error, so which direction is easier isn't settled.", "In meV per magnetic atom, the energy along a less that along c is made of +0.0019 from spin–orbit coupling in second variation with smearing, +0.0056 from removing the smearing and −0.0097 from the dipolar fields between the atoms (without a sample's shape). Half the change in each element's spin–orbit energy is Co +0.0040, Cr −0.0041, Ga +0.0025. That splits what two elements cause together equally between them, and would add up to the first part if second order were exact. The shares leave out what removing the smearing adds, so they are at best a rough guide to which element causes the anisotropy.", "Orbital moments are means over a site's atoms, projected on orthogonalised (Löwdin) atomic orbitals, in second variation, and positive where parallel to the atom's spin.", "The anisotropy field 2|K|/M would be 0.069 T, but no field, magnetic hardness or energy product is given as a value, since K's sign isn't settled.", "The elements' parts nearly cancel, so second variation may be far off a self-consistent result.", "The dipolar part is summed over the spin density of the run without spin–orbit coupling. It leaves out each atom's field on itself, taking an atom to be all the points that lie nearest to it.", "In its projected form, r²SCAN sees the spin density only along the direction that is being tested, so a tilt of the spins away from that direction has no exchange field.", "The finest k-mesh has 9,464 points. The directions' energies are summed on it by tetrahedra, which have no smearing but converge more slowly with the k-mesh. The density, the spin and orbital moments and the elements' shares have a Gaussian smearing of 0.1 eV. The PAW data and the cutoff, of 561 eV, are the defaults of the DFT code.", "The remaining notes are on the crystal's structure and ground state.", "The crystal's relaxation moved far from the starting structure.", "Another structure of this formula, a measured one (COD 1524165) in space group Fm-3m, lies 34 meV per atom below the crystal."]}, "run_times": {"this_property": ["r²SCAN single point (4 atoms, 1,183 k-points, spin-polarised): 20 s on 4 vCPUs (Intel Xeon).", "NumPy and SciPy, dipolar sum over the spin density: 2 s on 4 vCPUs (Intel Xeon).", "r²SCAN single point with force-theorem magnetic anisotropy, continued from the converged state (4 atoms, 1,183 k-points, 9,464-point k-mesh for the non-self-consistent bands, spin-polarised): 1.9 min on 4 vCPUs (Intel Xeon).", "Together these used 9.1 vCPU-minutes."]}}